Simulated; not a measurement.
{"formula": "La2PdPt3Al4", "space_group": "P-4m2", "property": "Bader charges", "method": {"name": "r²SCAN, with Bader's analysis of the density", "program": "our DFT code", "known_error": "In our tests on over 100 crystals, our DFT code's and VASP's mean charges of an element differed by 0.01 e in the median, and by about 0.3 e at most, in perchlorates, where our DFT code's match a calculation with all the electrons."}, "notes": ["Sites are numbered by element in the order of the structure's list, and are given only where an element's atoms differ by 0.05 e or more.", "A Bader charge is not an oxidation state: in a salt it's usually smaller, and in an alloy it also counts how the atoms share the space.", "Our own script averages the atoms' charges, and gives any maximum of the density on a bond between two like atoms of a non-metal or metalloid to those atoms.", "Electrons between the atoms, as in an electride, count as an atom's unless the density has a maximum there.", "The values leave out spin–orbit coupling."], "structure": {"cell": {"a": 4.378, "c": 10.19}, "sites": [["La", "2g", 0, 0.5, 0.2505], ["Pd", "1a", 0, 0, 0], ["Pt", "1b", 0.5, 0.5, 0], ["Pt", "2g", 0, 0.5, 0.6315], ["Al", "1c", 0.5, 0.5, 0.5], ["Al", "1d", 0, 0, 0.5], ["Al", "2g", 0, 0.5, 0.877]], "relaxed_in": "r²SCAN", "starting_structure": "a calculated one from the Alexandria database"}, "values": {"mean_charges_e": {"La": 1.61, "Pd": -1.45, "Pt": -2.91, "Al": 1.74}, "charges_of_unlike_sites_e": {"Pt1": -2.26, "Pt2": -3.23}, "mean_basin_volumes_Å3": {"La": 21.3, "Pd": 23.8, "Pt": 32.6, "Al": 7.8}}, "ground_state": {"method": "r²SCAN", "program": "our DFT code", "energy_above_hull_meV_per_atom": 0, "magnetic_order": "none"}, "run_times": {"this_property": ["Our DFT code, r²SCAN single point with Bader charges (10 atoms, 432 k-points): 51 s on 4 vCPUs (AMD EPYC)."]}}